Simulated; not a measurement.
{"formula": "CsGeI3", "space_group": "R3m", "property": "relaxed structure and ground state", "method": {"name": "r²SCAN", "program": "VASP 6.6.1", "in_general": "The crystal is relaxed with density functional theory in VASP, a plane-wave PAW code, using r²SCAN, a meta-GGA functional, with spin. DFT starts from a learned potential's guess (PET-MAD or PET-OMat) where that lies near the starting structure, and from the starting structure too where the guess goes far. A few collinear magnetic orders are tried wherever a moment survives, and the relaxation keeps the starting symmetry unless such an order lowers it. All this is at 0 K, for perfectly ordered crystals, without zero-point energy, spin–orbit coupling, a Hubbard U or long-range dispersion forces. VASP gives the energies, forces and stresses, and our own optimiser moves the atoms and the cell, with the stress corrected for the finite cutoff.", "caveats": ["Spin–orbit coupling, which is left out, may narrow this gap. In our tests on 207 iodides, pooled over methods from PBE and r²SCAN to hybrids and G₀W₀, it took 0.2 eV off the gap in the median, and up to 0.5."]}, "structure": {"cell": {"a": 8.449, "c": 10.848}, "sites": [["Cs", "3a", 0, 0, 0], ["Ge", "3a", 0, 0, 0.464], ["I", "9b", 0.1637, 0.8363, 0.3393]], "relaxed_in": "r²SCAN", "starting_structure": "a measured one from the Crystallography Open Database", "before_relaxation": {"space_group": "R3m", "cell": {"a": 8.358, "c": 10.61}, "sites": [["Cs", "3a", 0, 0, 0], ["Ge", "3a", 0, 0, 0.4706], ["I", "9b", 0.1639, 0.8361, 0.3391]]}}, "values": {"volume_Å3_per_atom": 44.72, "density_g_per_cm3": 4.35, "formation_energy_eV_per_atom": -0.935, "cohesive_energy_eV_per_atom": 2.59, "band_gap_eV": 1.15, "least_direct_gap_eV": 1.15, "magnetic_order": "none"}, "measured": ["Measured at an unlisted temperature: a = 8.358 Å and c = 10.610 Å (Stoumpos et al., Journal of the American Chemical Society, 2015; COD 4123710). The relaxed volume is 4.5% larger. In the measured cell, the relaxed fractional coordinates put every atom within 0.06 Å of its measured place."], "notes_on_the_results": {"notes": ["Relaxed CsGeI₃: space group R3m, 5 atoms in the primitive cell, 44.72 Å³ per atom, 4.35 g/cm³", "Neighbours: Cs has 12 I (6 at 4.23, 3 at 4.33 and 3 at 4.39 Å) [CsI₁₂ cuboctahedron]. Ge has 6 I (3 at 2.75 and 3 at 3.36 Å) [GeI₃ trigonal pyramid]. I has 2 Ge at 2.75 and 3.36 Å (167° apart) and 4 Cs (2 at 4.23, 1 at 4.33 and 1 at 4.39 Å).", "Formation energy: −0.935 eV per atom, from bcc Cs (space group Im-3m), Ge (space group Fd-3m) and solid I₂ (space group Cmce).", "Magnetism: no moments survive from a start with parallel spins.", "Band gap (r²SCAN): 1.15 eV, direct, at the zone-boundary point k = (0, 0, 1.5). Spin–orbit coupling, which is left out, may narrow this gap. In our tests on 207 iodides, pooled over methods from PBE and r²SCAN to hybrids and G₀W₀, it took 0.2 eV off the gap in the median, and up to 0.5. Here k is in the reciprocal axes of the conventional cell."]}, "run_times": {"this_calculation": ["VASP, r²SCAN single point (5 atoms, 3×3×3 k-mesh, spin-polarised, light settings): 53 s on 4 vCPUs (AMD EPYC).", "The learned potential PET-OMat, finite-difference Hessian to precondition DFT's relaxation, 2 runs (5 atoms): 11 to 12 s each on 4 vCPUs (AMD EPYC).", "VASP, r²SCAN relaxation, 2 runs (5 atoms): 3.9 min (3×3×3 k-mesh, 7 steps) and 5.2 min (108 k-points, 6 steps) on 4 vCPUs (AMD EPYC).", "VASP, r²SCAN single point with band energies (5 atoms, 54 k-points, bands at 39 k-points): 2.0 min on 4 vCPUs (AMD EPYC).", "Together these used 49 vCPU-minutes."]}}